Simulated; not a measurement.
{"formula": "NH4CsF2", "space_group": "Pnma", "property": "point defect", "of": {"defect": "Ho on Cs's site"}, "method": {"name": "HSE06 supercell at one k-point, with the atoms held where r²SCAN left them after a search in PBEsol, and corrected for its size, with the 4f electrons of Ho held in the core, as many as Ho³⁺ has", "program": "VASP 6.6.1, with our DFT code for the band gap and the permittivities, and pydefect 0.10.1 for the correction", "known_error": "This sort of defect wasn't checked systematically, but donors' levels deeper than 0.1 eV were 0.3 eV from measured ones on average, and anion vacancies' 0.5 eV; any level at which the 4f shell of Ho gains or loses an electron is missing, and so is any charge that needs one."}, "notes": ["Charges from +2 to 0 were calculated, in a supercell of 128 atoms whose images lie 11.0 Å apart. There, at one mean-value k-point, away from Γ, VASP relaxed eleven defect structures with PBEsol, and then, with r²SCAN, the best at each charge that the defect held. A relaxation stops, often at its first step in the second functional, once it is predicted to gain under 4 meV more in the first or 8 meV in the second, and that gain is counted. One that runs out of steps may have up to 50 meV left. The size correction (after Kumagai and Oba) uses a static permittivity of 6.5 to 9.2 by axis.", "The 4f electrons of Ho are held in the core, so any band edge, level or trapping that they would bring is left out.", "Only the nearest neighbours are listed, so longer bonds may be left out.", "The remaining notes are on the crystal's structure and ground state.", "The gap in r²SCAN is typically 20 to 30% too narrow, by our tests."], "caution": "Some of these results are doubtful; see the notes after them.", "values": {"host_band_gap_eV": 7.72, "stable_charges": null, "transition_levels": [{"charges": "+2/+1", "above_valence_band_eV": null, "below_conduction_band_eV": null}, {"charges": "+1/0", "above_valence_band_eV": null, "below_conduction_band_eV": null}]}, "structure": {"cell": {"a": 7.189, "b": 4.139, "c": 13.622}, "sites": [["Cs", "4c", 0.1084, 0.25, 0.1444], ["N", "4c", 0.3574, 0.25, 0.8934], ["H", "4c", 0.2658, 0.25, 0.8331], ["H", "4c", 0.4895, 0.25, 0.8639], ["H", "8d", 0.1698, 0.545, 0.4361], ["F", "4c", 0.1365, 0.25, 0.7398], ["F", "4c", 0.2593, 0.25, 0.4984]], "relaxed_in": "r²SCAN", "starting_structure": "a calculated one from the Materials Project"}, "ground_state": {"method": "r²SCAN", "program": "our DFT code", "energy_above_hull_meV_per_atom": 0, "magnetic_order": "none"}, "notes_on_the_results": {"notes": ["VASP then ran HSE06 on two of the defect's structures and on the perfect cell, with the atoms held. Those are the states that were stable in r²SCAN or might become so, and the hybrid hasn't tested any other charge. The valence-band top is the perfect cell's highest level, moved by r²SCAN's step from its k-point to the true top, and the gap of 7.7 eV is HSE06's by our DFT code.", "As the Fermi level rises through the gap, the defect's charge seems to go from +2 to +1, then 0. (+2/+1) isn't settled: at a charge of +1, the study in r²SCAN, with self-interaction taken out, traps its electron, and the hybrid binds it less than that study does, and by under 0.6 eV if at all, on a structure from that study. (+1/0) isn't settled: at a charge of +1, the study in r²SCAN, with self-interaction taken out, traps its electron, and the hybrid binds it less than that study does, and by under 0.6 eV if at all, on a structure from that study. It isn't known whether the defect can turn negative.", "Counting from the valence-band top, the study from r²SCAN's energies, in the same gap, has (+2/+1) at 5.59 eV; (+1/0) not settled. That study's energy at a charge of +1 isn't plain r²SCAN's, whose self-interaction tends to spread a carrier. The trapped electron's energy is taken from its orbital, as calculated in the same structure without that carrier.", "At a charge of +2, it has 7 F at 2.23 to 2.29 Å and 8 H at 3.19 to 3.30 Å, where Cs had 7 F at 3.02 to 3.18 Å and 10 H at 3.36 to 3.56 Å (of which 2 H are now 3.78 to 3.82 Å away), and 5 F atoms have moved 0.9 to 1.0 Å towards the defect's site.", "With self-interaction taken out, the study in r²SCAN traps an electron 2.13 eV from the conduction-band bottom, at a charge of +1. Methods can differ by half an eV or more on such a carrier, even on one structure.", "These further numbers aren't settled. A state at a charge of +1 isn't counted, since a carrier is bound less than in r²SCAN with its self-interaction taken out. If it is counted, then by HSE06's own states, at +2 and +1, (+2/+1) lies 0.46 eV below the conduction-band bottom.", "HSE06 often makes so wide a gap too narrow, by a few tenths of an eV or, in the widest, by over 2 eV, so levels may lie further from one edge or both than is given, and one just inside the true gap may be missed."]}, "run_times": {"this_property": ["Our DFT code, r²SCAN single point (32 atoms, 24 k-points): 13 s on 4 vCPUs (AMD EPYC).", "Our DFT code, r²SCAN single point (32 atoms, 96 k-points): 8 s on 16 vCPUs (AMD EPYC).", "Our DFT code, HSE06 single point with band energies (32 atoms, 18 k-points, bands at 1 k-point): 39 s on 16 vCPUs (AMD EPYC).", "Our DFT code, r²SCAN single point with band energies (32 atoms, 48 k-points, bands at 4 k-points): 22 s on 4 vCPUs (AMD EPYC).", "Our DFT code, r²SCAN DFPT Γ-point phonons, permittivity and Born charges with their ground state (32 atoms, 24 k-points, further k-points of its own for the field's response): 57 s on 16 vCPUs (AMD EPYC).", "pydefect, finite-size charge corrections, 17 runs: 2 to 10 s each on 4 vCPUs (AMD EPYC), summing to 68 s.", "Its runs, timed or not, include those on the perfect crystal, and the semilocal search for the defect's structures."]}}